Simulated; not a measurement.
{"material": "amorphous SiO₂/largely crystalline HfO₂ with an oxide layer of Y, at 3.6×10¹⁴ cations/cm²", "family": "thinner and thicker dipole layers between amorphous silica and largely crystalline hafnia", "design": {"dopant": "Y", "codopant": null, "share": 50, "cations": 4}, "added_cations_1e14_per_cm2": {"Y": 3.63}, "method": "Learned potentials made this structure. NEP89 quenched the two films, and PET-MAD relaxed them, and then, with every mass set to 25 u, melted the middle of the stack at 5000 K, held it at 3200 K for 4.5 ps, cooled it to 1400 K in 9 ps and then to 100 K, and relaxed it. r²SCAN at 500 eV (PAW, Γ point, dipole correction) then relaxed it for up to 12 steps, towards 0.12 eV/Å. Atoms tagged 0 stayed where the potentials put them, and those tagged 2 moved as one body. The undoped stacks' and crystalline oxides' values were calculated beforehand in the DFT code, with the same PAW files. A threshold shift is the vacuum step of a blank, which is the same stack with a layer of HfO₂, less this stack's. The blank's layer has as many cations as this one. What HSE06 adds to the blank is taken from a blank with eight. No cell was tested for whether bonds still join the silica to the hafnia.", "check_against_measurements": "At this dose the method failed its check. With La, Al and Y, mean shifts from the blank were 0.165 V off, where predicting no shift gives 0.166, though the three came out in the measured order. From the stack with no layer, which wasn't the check's zero, they were 0.05 V off. The measured values were interpolated or scaled from other doses, and the other elements and quantities are unchecked at this one. Measured with Y alone, in other stacks: −0.14 V for 0.1 nm of its oxide, and −0.22 V for 0.7 nm (Zheng et al., IEEE Transactions on Electron Devices, 2022).", "limits": "There is no silicon channel, gate metal or fixed charge, and the layer was put at the interface by hand. The potentials have no explicit long-range electrostatics. PET-MAD's energies favour large dipoles more than r²SCAN's do, so it probably exaggerates differences between layers. The slab's free faces can set its gap. The melt's height is fixed by an assumed volume for each oxide, which the added thickness mostly repeats.", "note": "This is one small glass. Its step scatters from glass to glass by 0.6 to 1.2 V, depending on the layer, so only the mean of many is a prediction. A state's shares are as the DFT code divides it among the atoms, and another division would give other shares.", "zero_of_the_shifts": "The blank only adds HfO₂ to HfO₂, which should shift nothing, yet its vacuum step lies 0.21 ± 0.05 V from that of the stack with no layer, for an unknown cause. So the zero of these shifts is unsure by about that much, and those from the blank were mostly more negative than the measured ones. This layer's mean shift is negative from the blank and positive from the stack with no layer, so the calculation doesn't show which way it moves a threshold.", "threshold_shift_of_all_cells_V": {"mean": -0.165, "standard_error": 0.071, "cells": 128, "mean_from_the_stack_with_no_layer": 0.048}, "r2SCAN": {"vacuum_step_hafnia_less_silica_eV": -0.403, "slab_gap_eV": 3.808, "highest_filled_state_shares": {"Si": 0.0, "O": 0.96, "Hf": 0.04, "Y": 0.0}, "lowest_empty_state_shares": {"Si": 0.02, "O": 0.47, "Hf": 0.47, "Y": 0.04}, "threshold_shift_V": -0.931, "largest_force_left_eV_per_angstrom": 0.073, "dopants": {"Y": {"effective_coordination_number": 5.7, "oxygen_bond_angstrom": 2.317, "share_of_its_oxygens_on_Si": 0.67, "share_of_its_oxygens_on_Hf": 0.67}}, "Si_O_Si_bridges": 42, "oxygens_on_one_Si": 14, "O_O_bonds": 0}, "structure_from_the_learned_potentials": {"cell_angstrom": [10.5, 10.5, 28.0], "elements": "Si O O Si Si O O O O Si O O O Si O Si O Si O O O O Si O Si Si Si Si O O Si O O O Si Si Si Si O O O O Si O O O Si O O O O O O O O Si O O O O O O O O O Si O Si O Si O Si O O O Hf O O Hf O Hf Hf Hf O O Hf Hf O Hf O O O Hf O Hf O O O O O Hf Hf O O Hf O Hf O O O O O O Hf Hf O O Hf O O O O O Hf O Hf O O O Hf O Hf O O O Hf Hf O O Hf O O O O O O O O Y O Y O Y Y", "tags": "0111101011101010110111000111001100110100100001010011111111011110001000012122112121212112222112111121222122111121111221221211222222122112121121211111111111", "positions_angstrom": [[6.169, 8.598, 8.63], [0.948, 9.974, 11.269], [9.701, 3.065, 9.997], [9.859, 9.967, 11.24], [7.659, 5.852, 11.675], [3.147, 6.063, 6.871], [1.334, 4.337, 10.792], [7.966, 6.501, 6.128], [5.413, 8.394, 10.076], [6.001, 0.393, 13.62], [10.118, 3.378, 12.616], [3.481, 0.656, 8.291], [5.622, 4.792, 14.618], [1.668, 5.991, 7.561], [5.85, 10.109, 12.199], [1.436, 3.488, 6.262], [1.696, 7.211, 14.558], [2.309, 10.342, 12.057], [7.749, 8.847, 8.822], [8.444, 6.823, 12.734], [5.037, 1.354, 10.289], [2.007, 6.639, 11.866], [9.06, 3.06, 6.608], [9.16, 4.525, 7.252], [2.323, 1.757, 8.479], [10.155, 4.263, 11.111], [5.677, 4.835, 16.238], [1.354, 5.967, 10.522], [2.502, 4.258, 5.249], [5.231, 5.897, 5.471], [8.583, 7.686, 9.598], [8.379, 4.424, 11.402], [0.892, 1.212, 9.0], [1.892, 6.64, 9.041], [4.987, 8.837, 11.587], [8.255, 6.807, 14.331], [6.396, 6.218, 6.615], [2.225, 6.202, 13.439], [6.425, 4.864, 7.552], [9.197, 1.808, 7.641], [6.599, 7.02, 14.568], [5.918, 7.503, 7.471], [6.14, 3.351, 6.975], [2.119, 2.193, 6.926], [5.834, 2.175, 8.045], [3.029, 2.822, 9.486], [3.899, 4.96, 5.898], [3.436, 9.296, 11.569], [10.445, 3.09, 5.667], [4.702, 3.563, 6.226], [3.826, 5.87, 13.637], [2.705, 1.34, 11.608], [10.201, 5.926, 10.732], [1.64, 4.707, 13.882], [5.201, 7.635, 12.607], [3.779, 2.298, 10.855], [4.261, 3.374, 11.905], [9.177, 0.646, 10.198], [7.493, 2.953, 6.093], [6.264, 5.401, 12.33], [7.51, 6.734, 10.348], [9.485, 8.528, 10.642], [9.458, 2.308, 15.395], [9.209, 6.753, 8.459], [0.376, 6.528, 6.641], [5.028, 0.92, 8.709], [9.247, 0.03, 12.637], [9.854, 1.72, 9.124], [5.696, 10.062, 8.209], [9.309, 6.097, 7.011], [1.32, 4.409, 7.622], [5.467, 6.248, 13.475], [7.371, 10.063, 20.933], [3.859, 8.159, 17.508], [2.118, 2.328, 22.699], [5.622, 3.699, 21.224], [7.338, 1.451, 17.235], [0.644, 1.838, 17.732], [3.873, 6.282, 22.326], [3.874, 8.758, 15.018], [2.121, 3.698, 21.226], [3.186, 0.312, 15.22], [9.12, 8.949, 21.226], [5.71, 9.0, 19.134], [5.624, 5.137, 22.75], [7.346, 10.381, 18.678], [0.209, 5.356, 18.478], [7.37, 7.537, 20.742], [0.373, 6.284, 22.326], [0.368, 7.536, 20.742], [9.121, 7.579, 22.699], [6.568, 9.849, 14.743], [10.319, 3.988, 14.655], [5.623, 10.387, 22.749], [2.246, 3.006, 17.305], [2.07, 10.37, 13.646], [9.223, 9.072, 19.053], [9.881, 9.998, 16.746], [2.118, 7.577, 22.701], [2.086, 9.666, 19.151], [2.12, 8.948, 21.228], [7.373, 6.284, 22.325], [3.866, 7.536, 20.743], [5.659, 0.926, 19.13], [0.371, 1.035, 22.324], [0.371, 10.062, 20.936], [0.324, 10.494, 18.528], [9.092, 1.062, 18.931], [4.838, 10.428, 16.716], [4.34, 3.858, 16.596], [0.367, 2.286, 20.74], [1.933, 9.964, 16.567], [9.251, 3.946, 18.949], [9.132, 2.522, 17.515], [9.244, 8.084, 17.193], [9.121, 10.387, 22.75], [3.865, 2.286, 20.74], [5.554, 2.469, 17.858], [0.373, 4.813, 20.937], [2.122, 10.386, 22.75], [1.906, 4.309, 18.84], [5.618, 2.329, 22.695], [8.823, 6.363, 18.142], [2.274, 8.057, 16.315], [2.124, 5.136, 22.751], [3.872, 1.035, 22.324], [9.118, 2.329, 22.695], [3.872, 4.812, 20.936], [5.619, 7.578, 22.698], [9.122, 3.7, 21.224], [6.905, 4.001, 16.915], [7.372, 1.035, 22.322], [3.87, 10.062, 20.936], [0.339, 4.275, 16.706], [3.522, 1.695, 17.994], [5.621, 8.95, 21.225], [4.031, 10.093, 18.595], [7.367, 2.288, 20.739], [5.699, 3.927, 19.143], [5.499, 8.51, 16.192], [9.122, 5.137, 22.75], [8.96, 8.033, 15.121], [7.372, 4.814, 20.934], [7.346, 8.924, 17.16], [4.671, 1.228, 14.079], [0.71, 7.185, 17.42], [8.943, 5.387, 14.789], [5.699, 6.318, 16.931], [8.697, 0.066, 14.884], [7.208, 1.492, 13.548], [3.797, 3.491, 13.964], [2.426, 2.287, 15.358], [6.87, 5.831, 18.862], [8.355, 2.125, 11.9]]}, "structure_after_r2SCAN": {"cell_angstrom": [10.5, 10.5, 28.0], "elements": "Si O O Si Si O O O O Si O O O Si O Si O Si O O O O Si O Si Si Si Si O O Si O O O Si Si Si Si O O O O Si O O O Si O O O O O O O O Si O O O O O O O O O Si O Si O Si O Si O O O Hf O O Hf O Hf Hf Hf O O Hf Hf O Hf O O O Hf O Hf O O O O O Hf Hf O O Hf O Hf O O O O O O Hf Hf O O Hf O O O O O Hf O Hf O O O Hf O Hf O O O Hf Hf O O Hf O O O O O O O O Y O Y O Y Y", "tags": "0111101011101010110111000111001100110100100001010011111111011110001000012122112121212112222112111121222122111121111221221211222222122112121121211111111111", "positions_angstrom": [[6.169, 8.598, 8.63], [0.914, 9.991, 11.208], [9.689, 3.084, 9.927], [9.828, 9.962, 11.225], [7.585, 5.794, 11.541], [3.147, 6.063, 6.871], [1.31, 4.318, 10.728], [7.966, 6.501, 6.128], [5.373, 8.337, 10.024], [5.963, 0.33, 13.497], [10.092, 3.372, 12.532], [3.481, 0.656, 8.291], [5.688, 4.682, 14.402], [1.668, 5.991, 7.561], [5.821, 10.052, 12.078], [1.436, 3.488, 6.262], [1.629, 7.153, 14.484], [2.286, 10.337, 11.983], [7.749, 8.847, 8.822], [8.379, 6.745, 12.6], [5.035, 1.368, 10.279], [2.036, 6.601, 11.824], [9.06, 3.06, 6.608], [9.16, 4.525, 7.252], [2.323, 1.757, 8.479], [10.128, 4.259, 11.049], [5.731, 4.688, 16.021], [1.346, 5.947, 10.498], [2.502, 4.258, 5.249], [5.231, 5.897, 5.471], [8.572, 7.679, 9.587], [8.334, 4.383, 11.307], [0.892, 1.212, 9.0], [1.892, 6.64, 9.041], [4.923, 8.791, 11.514], [8.227, 6.723, 14.191], [6.396, 6.218, 6.615], [2.215, 6.154, 13.391], [6.425, 4.864, 7.552], [9.197, 1.808, 7.641], [6.572, 6.953, 14.426], [5.918, 7.503, 7.471], [6.14, 3.351, 6.975], [2.119, 2.193, 6.926], [5.834, 2.175, 8.045], [3.037, 2.841, 9.449], [3.899, 4.96, 5.898], [3.392, 9.296, 11.447], [10.445, 3.09, 5.667], [4.702, 3.563, 6.226], [3.808, 5.828, 13.663], [2.694, 1.345, 11.564], [10.192, 5.928, 10.719], [1.635, 4.653, 13.79], [5.085, 7.593, 12.54], [3.771, 2.307, 10.818], [4.252, 3.398, 11.844], [9.165, 0.65, 10.182], [7.493, 2.953, 6.093], [6.155, 5.398, 12.124], [7.467, 6.7, 10.235], [9.45, 8.515, 10.65], [9.472, 2.228, 15.239], [9.209, 6.753, 8.459], [0.376, 6.528, 6.641], [5.028, 0.92, 8.709], [9.212, 0.018, 12.613], [9.854, 1.72, 9.124], [5.696, 10.062, 8.209], [9.309, 6.097, 7.011], [1.32, 4.409, 7.622], [5.424, 6.185, 13.346], [7.395, 9.83, 20.695], [3.902, 8.027, 17.34], [2.141, 2.094, 22.46], [5.645, 3.466, 20.985], [7.399, 1.257, 16.959], [0.664, 1.718, 17.559], [3.897, 6.049, 22.088], [3.836, 8.683, 14.897], [2.145, 3.464, 20.988], [3.176, 0.258, 15.134], [9.144, 8.716, 20.988], [5.742, 8.854, 18.896], [5.648, 4.904, 22.511], [7.374, 10.224, 18.48], [0.238, 5.261, 18.366], [7.394, 7.304, 20.504], [0.397, 6.051, 22.088], [0.392, 7.303, 20.503], [9.145, 7.345, 22.461], [6.517, 9.748, 14.577], [10.325, 3.933, 14.558], [5.647, 10.154, 22.511], [2.235, 2.89, 17.142], [2.058, 10.313, 13.567], [9.241, 8.912, 18.836], [9.949, 9.848, 16.563], [2.142, 7.344, 22.463], [2.106, 9.457, 18.951], [2.144, 8.715, 20.989], [7.397, 6.05, 22.087], [3.89, 7.303, 20.504], [5.69, 0.785, 18.892], [0.395, 0.801, 22.086], [0.395, 9.828, 20.697], [0.363, 10.359, 18.339], [9.112, 0.918, 18.713], [4.866, 10.33, 16.535], [4.387, 3.71, 16.337], [0.391, 2.052, 20.501], [1.962, 9.892, 16.494], [9.23, 3.828, 18.763], [9.158, 2.398, 17.336], [9.276, 7.936, 16.996], [9.145, 10.154, 22.511], [3.888, 2.052, 20.502], [5.578, 2.246, 17.558], [0.397, 4.58, 20.698], [2.146, 10.153, 22.512], [1.944, 4.192, 18.664], [5.642, 2.095, 22.457], [8.86, 6.211, 17.907], [2.282, 7.984, 16.214], [2.148, 4.902, 22.513], [3.895, 0.801, 22.086], [9.142, 2.095, 22.457], [3.895, 4.579, 20.698], [5.643, 7.345, 22.459], [9.145, 3.466, 20.985], [6.956, 3.839, 16.692], [7.396, 0.802, 22.084], [3.894, 9.828, 20.698], [0.349, 4.183, 16.577], [3.516, 1.539, 17.743], [5.644, 8.716, 20.987], [4.041, 9.949, 18.409], [7.39, 2.055, 20.501], [5.729, 3.662, 18.893], [5.513, 8.388, 16.013], [9.146, 4.904, 22.511], [8.953, 7.948, 14.94], [7.396, 4.581, 20.695], [7.39, 8.836, 16.917], [4.634, 1.152, 13.959], [0.736, 7.06, 17.298], [8.914, 5.312, 14.671], [5.74, 6.145, 16.754], [8.616, -0.009, 14.861], [7.144, 1.449, 13.465], [3.757, 3.433, 13.886], [2.366, 2.22, 15.197], [6.961, 5.526, 18.618], [8.333, 2.11, 11.885]]}, "run_times": ["melt and quench of 2 cells with the learned potential PET-MAD, 64 runs (154 atoms): 2,004 to 4,438 s each on 4 vCPUs (AMD EPYC, Intel Xeon).", "r²SCAN relaxation, 128 runs (154 atoms): 98 to 738 s each on 16 vCPUs (AMD EPYC, Intel Xeon).", "HSE06 single point, 4 runs (154 atoms): 364 to 607 s each on 16 vCPUs (AMD EPYC)."]}